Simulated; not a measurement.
{"formula": "Tb2Pd2Sn", "space_group": "P4/mbm", "property": "electric field gradients and quadrupole couplings", "method": {"name": "r²SCAN", "program": "our DFT code", "known_error": "In our tests on 74 crystals, 83 quadrupole couplings of various elements lay typically 10% from the measured ones, and within 25% four times in five, though small ones can be far off."}, "notes": ["The gradients are for atoms at rest. Vzz is the tensor's principal value of largest size. A coupling is the size of eQVzz/h, for the isotope's tabulated quadrupole moment Q (Stone, IAEA, INDC(NDS)-0833, 2021).", "Spin–orbit coupling is left out, which can move the gradients at and beside Sn. In our tests it moved some heavy elements' by next to nothing, and Bi's in Bi₂Se₃ by over half.", "The gradient at Pd is what is left of large parts that cancel. In our repeats of gradients over 0.3 × 10²¹ V/m² that passed our other checks, our DFT code's and VASP's sizes differed by over a quarter at 3 of 36 sites of Pd and 12 of 55 of Pt.", "In our tests on five metals of lanthanides with 4f in the core, each relaxed in both codes, our DFT code's and VASP's gradients at atoms other than the lanthanide and Pt differed by up to a quarter, and small ones and their asymmetries by more.", "Any hyperfine field from the 4f moments of Tb is left out.", "The remaining notes are on the crystal's structure and ground state.", "Tb is calculated as trivalent, with its 4f electrons held in the core, so their moment and levels are left out. Its PAW file is pslibrary's, regenerated with an added f projector that was set by agreement with VASP.", "The ground state's values with spin–orbit coupling are our DFT code's without it, plus the changes that VASP finds in r²SCAN, since our DFT code can't add it with our PAW files that hold 4f electrons in the core."], "caution": "Some of these results are doubtful; see the notes after them.", "values": {"sites": {"Tb": {"Vzz_1e21_V_per_m2": null}, "Pd": {"Vzz_1e21_V_per_m2": 13.2, "asymmetry": 0.0, "Vzz_axis": "along c", "isotope": "105Pd", "quadrupole_coupling_size_MHz": 210, "highest_NQR_line_MHz": 63.1}, "Sn": {"Vzz_1e21_V_per_m2": 8.88, "asymmetry": 0.0}}}, "structure": {"cell": {"a": 7.675, "c": 3.72}, "sites": [["Tb", "4g", 0.1748, 0.6748, 0], ["Pd", "4h", 0.3728, 0.8728, 0.5], ["Sn", "2b", 0, 0, 0.5]], "relaxed_in": "r²SCAN", "starting_structure": "a calculated one from the Open Quantum Materials Database"}, "ground_state": {"method": "r²SCAN", "program": "our DFT code", "energy_above_hull_meV_per_atom": 0, "magnetic_order_without_4f_moments": "none"}, "notes_on_the_results": {"notes": ["In 10²¹ V/m², Vzz comes out as +9.1 (asymmetry 0.27) at Tb. That isn't given as a value, since the 4f electrons are frozen as a round shell, which leaves out their own gradient.", "By Löwdin's projections, Pd's d orbitals hold 9.32 electrons, and dxy + dx²−y² − (dxz + dyz)/2 − dz² is +0.03, with z along the axis of Vzz. These counts move charge from anions to cations, so they compare only between sites with like neighbours, and to about 0.03 electron. A positive imbalance makes Vzz more positive, but uneven p orbitals, which aren't counted, often outweigh it.", "At Sn, a coarser mesh of k-points may change the gradient by up to a quarter, or by 0.04 × 10²¹ V/m² where it is small.", "The remaining notes are on the crystal's structure and ground state.", "Learned potentials relaxed some other structures of this formula and put them higher, and DFT didn't calculate them, so one may still be lower."]}, "run_times": {"this_property": ["Our DFT code, r²SCAN single point with electric field gradients, 2 runs (10 atoms): 9 s (882 k-points) and 22 s (1,782 k-points) on 16 vCPUs (AMD EPYC).", "Our DFT code, r²SCAN single point (10 atoms, 400 k-points): 30 s on 4 vCPUs (AMD EPYC).", "Together these used 10 vCPU-minutes."]}}